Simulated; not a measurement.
{"formula": "Ce2Te5", "space_group": "Cmcm", "property": "one free layer's structure and bands, and the energy to peel it off the crystal", "method": {"name": "r²SCAN+rVV10", "program": "dft", "known_error": "Layers with moments or a Hubbard U are all but untested against measurement, and in our tests of r²SCAN+rVV10 on others its exfoliation energies lay within the wide scatter of measurements for three crystals and 35% under the one measurement for a fourth, and of gapless layers only graphene has been compared, whose work function it put 0.3 eV too low."}, "notes": ["The layer's values leave out spin–orbit coupling.", "r²SCAN can give a metal moments that the real one lacks, so the layer's may be false, and so may the bands that it has with them.", "With f moments and little or no gap, the free layer can settle with other f orbitals filled than the crystal has, which isn't checked directly, and which probably made an exfoliation energy about 75% too large in one test.", "The shortest contact between the crystal's layers is Te–Te.", "The layer was relaxed with about 14 Å of vacuum between its images, keeping its symmetry, and wasn't tested for distortions or unstable vibrations. Its cell is converged to about 0.3% by its stress, with any steps made between relaxations in fixed cells.", "The space group and the ground state are the bulk crystal's, as are the sizes of the errors in the later notes, though their warnings about the method hold for the layer too.", "The remaining notes are on the crystal's structure and ground state.", "r²SCAN leaves the 4f electron of trivalent Ce at the Fermi level, which can make an insulator a metal. A partly filled 4f shell has several states in r²SCAN, and a calculation can end in one that is up to 0.1 eV per atom above the lowest.", "r²SCAN+rVV10 can give a metal moments that are too large, or that the real one lacks, and can choose the wrong order."], "caution": "Some of these results are doubtful; see the notes after them.", "structure": {"free_layer": {"layer_group_in_its_standard_setting": "p4/nmm", "cell": {"a": 4.438, "b": 4.438, "gamma": 90.0}, "columns": ["element", "x", "y", "height_Å", "moment_within_its_sphere_μB"], "atoms": [["Ce", 0.5, 0.5, -6.746, -0.96], ["Ce", 0.0, 0.0, -2.558, 1.0], ["Ce", 0.5, 0.5, 2.558, 1.0], ["Ce", 0.0, 0.0, 6.746, -0.96], ["Te", 0.0, 0.5, -9.255, 0.01], ["Te", 0.5, 0.0, -9.255, 0.01], ["Te", 0.0, 0.0, -5.823, 0.02], ["Te", 0.5, 0.5, -3.406, -0.02], ["Te", 0.0, 0.5, 0.0, -0.02], ["Te", 0.5, 0.0, 0.0, -0.02], ["Te", 0.0, 0.0, 3.406, -0.02], ["Te", 0.5, 0.5, 5.823, 0.02], ["Te", 0.0, 0.5, 9.255, 0.01], ["Te", 0.5, 0.0, 9.255, 0.01]], "relaxed_in": "r²SCAN+rVV10"}, "bulk_crystal": {"cell": {"a": 4.444, "b": 44.371, "c": 4.444}, "sites": [["Ce", "4c", 0, 0.0986, 0.25], ["Ce", "4c", 0, 0.3073, 0.25], ["Te", "4c", 0, 0.1737, 0.25], ["Te", "4c", 0, 0.3806, 0.25], ["Te", "4c", 0, 0.542, 0.25], ["Te", "4c", 0, 0.75, 0.25], ["Te", "4c", 0, 0.9581, 0.25]], "relaxed_in": "r²SCAN+rVV10", "starting_structure": "a calculated one from the Materials Project"}}, "values": {"exfoliation_energy_meV_per_Å2": 22.5, "exfoliation_energy_meV_per_atom": 32, "layer_band_gap_eV": 0.0, "layer_states_at_fermi_level_per_eV_per_atom": 1.32, "layer_work_function_eV": 5.14, "layer_magnetic_order": "ferrimagnetic", "layer_net_moment_μB_per_formula_unit": 0.08, "layer_thickness_between_outermost_nuclei_Å": 18.51, "layer_strain_when_freed_percent": {"least": -0.2, "greatest": -0.1}, "layer_spacing_in_the_crystal_Å": 22.19, "shortest_contact_between_layers_Å": 4.33}, "ground_state": {"method": "r²SCAN+rVV10", "program": "dft", "energy_above_hull_meV_per_atom": 2, "magnetic_order": "ferromagnetic", "kind_of_order_is_decided_in_this_method": false}, "notes_on_the_results": {"notes": ["Those differ slightly, which adds to the error of any difference between the runs, and can by itself fail a check.", "Some of the moments that the layer has in the crystal died or turned over when it was freed, and no other order was tried.", "The remaining notes are on the crystal's structure and ground state.", "The magnetic order is undecided, since the lowest states are too close to rank with confidence."]}, "run_times": {"this_property": ["r²SCAN+rVV10 single point, 3 runs (28 atoms, 243 k-points, spin-polarised): 7.2 to 9.8 min each on 16 vCPUs (AMD EPYC), summing to 25 min.", "r²SCAN+rVV10 single point, with its SCF unconverged (28 atoms, 81 k-points, spin-polarised, cell with vacuum): 39 min on 16 vCPUs (AMD EPYC).", "r²SCAN+rVV10 single point (28 atoms, 81 k-points, spin-polarised, cell with vacuum): 86 min on 32 vCPUs (Intel Xeon).", "r²SCAN+rVV10 single point (14 atoms, 169 k-points, spin-polarised, cell with vacuum): 3.0 min on 16 vCPUs (AMD EPYC).", "r²SCAN+rVV10 relaxation in a fixed cell, 4 runs (28 atoms, 81 k-points, spin-polarised, cell with vacuum, 4 steps): 17 to 22 min each on 16 vCPUs (AMD EPYC), summing to 74 min.", "r²SCAN+rVV10 single point with band energies (14 atoms, 169 k-points, bands at 69 k-points, spin-polarised, cell with vacuum): 3.9 min on 16 vCPUs (AMD EPYC).", "Together these used 84 vCPU-hours."]}}